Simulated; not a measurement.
{"formula": "BaMg2Au2Ga2", "space_group": "R-3m", "property": "Mössbauer parameters", "of": {"nucleus": "197Au"}, "method": {"name": "r²SCAN", "program": "dft", "known_error": "Those of linear gold(I) were 11 to 38% too small, and those of square-planar gold(III) up to 1.9 mm/s off, most of all where the measured one is near zero."}, "notes": ["Spin–orbit coupling is left out, which can move the gradients at and beside Au. In our tests it moved some heavy elements' by next to nothing, and Bi's in Bi₂Se₃ by over half.", "The line was fitted to shifts from −1.47 to +2.45 mm/s, so one outside that range may be further off."], "values": {"sites": {"Au": {"isomer_shift_mm_per_s": null, "quadrupole_splitting_mm_per_s": 1.84, "Vzz_1e21_V_per_m2": 17.4, "asymmetry": 0, "Vzz_axis": "along c (towards a neighbouring Mg)"}}}, "structure": {"cell": {"a": 4.491, "c": 27.927}, "sites": [["Ba", "3a", 0, 0, 0], ["Mg", "6c", 0, 0, 0.1357], ["Au", "6c", 0, 0, 0.2362], ["Ga", "6c", 0, 0, 0.4196]], "relaxed_in": "r²SCAN", "starting_structure": "a calculated one from the Alexandria database"}, "ground_state": {"method": "r²SCAN", "program": "dft", "energy_above_hull_meV_per_atom": 29, "magnetic_order": "none"}, "notes_on_the_results": {"notes": ["The parameters are for atoms at rest. Velocities are for the γ ray of 77.3 keV. The splitting has the sign of eQVzz, for the ground level's tabulated quadrupole moment Q of +547 mb (Stone, IAEA, INDC(NDS)-0833, 2021).", "At Au the isomer shift comes out as +4.70 mm/s.", "By Löwdin's projections in the DFT code, Au's d orbitals hold 9.66 electrons, and dxy + dx²−y² − (dxz + dyz)/2 − dz² is −0.06, with z along the axis of Vzz. These counts move charge from anions to cations, so they compare only between sites with like neighbours, and to about 0.03 electron. A positive imbalance makes Vzz more positive, but uneven p orbitals, which aren't counted, often outweigh it.", "The isomer shift is against a source in Pt, from the density at the nucleus by a straight line that is fitted to the measured shifts of 12 sites. It misses those by nearly a fifth of their range, so the shift isn't given as a value."]}, "run_times": {"this_property": ["r²SCAN single point with electric field gradients (7 atoms, 2,700 k-points): 44 s on 4 vCPUs (Intel Xeon).", "r²SCAN single point with electric field gradients on a coarser k-mesh as a check (7 atoms, 1,372 k-points): 40 s on 4 vCPUs (Intel Xeon).", "r²SCAN single point (7 atoms, 722 k-points): 14 s on 4 vCPUs (AMD EPYC).", "Together these used 6.5 vCPU-minutes."]}}